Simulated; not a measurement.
{"formula": "P2O5", "space_group": "Pnma", "property": "refractive index and optical absorption", "method": {"name": "r²SCAN+rVV10 by independent particles, moved to HSE06's gap, without excitons, local fields, phonons or spin–orbit coupling", "program": "dft", "known_error": "In our tests on 54 crystals with direct gaps over 1.2 eV, it missed the refractive index measured below the gap by 3% on average, while Abbe numbers were about a quarter too high, and absorption near the edge was often only half the measured."}, "notes": ["Local fields would lower the index and the absorption most for light polarised perpendicular to its layers. In our tests on four layered semiconductors, that index less the one within the layers was 0.2 to 0.6 too high, so a large birefringence may be half the real one, and a small one many times too small or of the wrong sign.", "The onsets share the error of HSE06's gap. In our tests on 19 crystals other than halides to which it gave over 6 eV, HSE06 missed the measured gap, mostly an edge of absorption, by 0.65 eV on average, and was usually too narrow.", "The remaining notes are on the crystal's structure and ground state.", "The gap in r²SCAN+rVV10 is typically 20 to 30% too narrow, by our tests."], "structure": {"cell": {"a": 9.1, "b": 4.899, "c": 7.107}, "sites": [["P", "4c", 0.0943, 0.25, 0.1582], ["P", "4c", 0.2619, 0.25, 0.7973], ["O", "4c", 0.1426, 0.25, 0.6635], ["O", "4c", 0.2257, 0.25, 0.0147], ["O", "4c", 0.4443, 0.25, 0.4133], ["O", "8d", 0.1299, 0.0017, 0.2905]], "relaxed_in": "r²SCAN+rVV10", "starting_structure": "a measured one from the Crystallography Open Database"}, "values": {"refractive_index_at_long_wavelengths": 1.63, "electronic_permittivity": 2.65, "refractive_index_at_589_nm": 1.64, "refractive_index_at_589_nm_by_polarisation": {"along a": 1.67, "along b": 1.61, "along c": 1.64}, "birefringence_at_long_wavelengths": 0.052, "birefringence_at_589_nm": 0.054, "abbe_number": 84, "onset_of_direct_absorption_at_1_per_μm_eV": 7.62, "onset_above_band_gap_eV": 0.18, "onset_of_direct_absorption_at_10_per_μm_eV": 9.39, "direct_absorption_at_589_nm_per_μm": 0, "efficiency_of_an_ideal_solar_cell_0.5_μm_thick_by_direct_absorption_percent": 0.0}, "measured": ["Measured: refractive index 1.545 (orthorhombic, form of density 3.0 g/cm3).", "Measured: refractive index 1.529 (orthorhombic, form of density 3.05 g/cm3).", "Measured on P2O5 (tetragonal): size of the birefringence 0.025.", "Measured on P2O5 (orthorhombic (metastable), Fdd2): size of the birefringence 0.044."], "ground_state": {"method": "r²SCAN+rVV10", "program": "dft", "energy_above_hull_meV_per_atom": 0, "magnetic_order": "none"}, "notes_on_the_results": {"notes": ["Every transition is moved up by 1.25 eV, which makes the least direct gap 7.45 eV, as in HSE06. That is also its band gap, to within 0.02 eV.", "The transition across r²SCAN+rVV10's least direct gap, at Γ, is weak: its Kane energy 2|p|²/m is 0.91 eV, as a mean over polarisations (0.00 along a, 2.7 along b and 0.00 along c). The first transition at that point whose mean Kane energy is 1 eV or more lies 0.50 eV higher.", "Some polarisation reaches 1 per μm at 7.47 eV, and at 8.06 eV all of them do, a spread of 0.59 eV. By axis, it is first reached at 8.06 eV along a, 7.47 eV along b and 7.96 eV along c.", "Up to 14 eV, the mean ε₂, smoothed, has a peak of 3.8 at 12.2 eV."]}, "run_times": {"this_property": ["HSE06 single point with band energies (28 atoms, 16 k-points, bands at 2 k-points): 46 s on 16 vCPUs (AMD EPYC).", "r²SCAN+rVV10 single point with independent-particle optics, 2 runs (28 atoms, 48 k-points): 42 s (1 k-point for the optics, 53 empty bands) and 9.1 min (78 empty bands) on 4 vCPUs (Intel Xeon).", "Together these used 51 vCPU-minutes."]}}